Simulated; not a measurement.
{"property": "adsorption energy", "adsorbate": "CoCp2", "adsorbate_name": "bis(cyclopentadienyl)cobalt", "adsorbate_formula": "C10H10Co", "surface": "bare amorphous InGaZnO₄", "series": ["Adsorption of the compounds MCp2 on bare amorphous InGaZnO₄, changing the central atom M"], "definition": "The energy of the slab with one adsorbate, less those of the relaxed clean slab and the free adsorbate, so that a negative one means binding. It has no zero-point, thermal or spin–orbit term.", "method": "Plane-wave PAW DFT, with a dipole correction and Gaussian smearing of 0.01 eV, extrapolated to none. r²SCAN+rVV10 relaxed the slabs at a cutoff of 570 eV with the Γ point. rev-vdW-DF2, RPBE-D3 and HSE06-D3 are self-consistent single points on those structures, at 510 eV. D3 is the dftd3 library's, with zero damping for RPBE and Becke–Johnson damping for HSE06. The free adsorbate is in a box, at Γ, relaxed from a conformer that the learned potential OrbMol chose. The DFT code's cutoffs are the middle of a smooth edge, and its single points have its search for lower electronic states. Its runs with the adsorbate are spin-polarised, with the total moment held. This state may have a partly filled band, so it and the clean slab also had single points with a Γ-centred 3×3 mesh. Those move its energy in r²SCAN+rVV10 only by 0.01 eV (1% of the first value), and the first mesh's values are kept. The lowest few structures were ranked again on the denser mesh, which gives the other relaxed structures' energies.", "slab": "The slab was cut from a glass that the learned potential PET-MAD-S 1.6 quenched from the melt, and that r²SCAN+rVV10 relaxed to zero stress. Its lower part is held, and carries three split water molecules. That potential placed the water, and annealed the slab, and r²SCAN+rVV10 then chose among several forms. Its cell has 51 O, 12 Zn, 12 In, 12 Ga and 6 H, and one adsorbate on one side, which is 0.86 per nm².", "search": "The learned potential PET-MAD with D3 and another learned potential proposed poses from 240 starts and 48 further moves. DFT took a few steps in 14 trials, and went on to relax 3. The search was for the whole molecule, and didn't look for its reactions, whose products may lie much lower. A further search with PET-MAD, from 80 more starts, let the molecule's ligands slip on its metal, and DFT's trials include its best whole poses. Starts were put in contact, so a barrier may lie between the gas and a structure here.", "known_errors": "Against 25 measured energies of small molecules on bare MgO, TiO₂ and ZnO, r²SCAN+rVV10 passed our check. It missed them by 0.12 eV on average (20% of their mean), always binding too strongly, and changes between like cases by 0.08 eV (23%). The other methods' errors in the energies were 9% in rev-vdW-DF2, 17% in RPBE-D3, 24% in HSE06-D3 and 19% in ωB97M-V. None of those adsorbates had Co, so this case counts as unchecked. In 76 adsorptions of molecules on silicon and, less often, its oxide and nitride, mostly weak ones, the mean differences from our values corrected to CCSD(T) were 8% (0.05 eV) for r²SCAN+rVV10, 10% for rev-vdW-DF2, 12% for ωB97M-V, 15% for RPBE-D3 and 17% for HSE06-D3. In 70 random cases, two searches that were at least as thorough as this one differed by over 0.05 eV in five (by up to 1.2 eV, or about 50%), and in a sixth only one of them found a minimum with the molecule whole. So a lower structure is missed in a few per cent or more. In 25 cases, 1.3 to 2 times the area moved the energy by 0.02 eV on average (1%), and 0.19 at most. In 27 cases on nine crystalline faces, a slab half as thick again moved it by 0.01 eV on average (1%) and 0.08 at most, but on rutile TiO₂(110) the thickness moved it by up to 0.3 eV (12%). ", "notes": ["This is one patch of 1.2 nm² of one glass, whose sites differ from each other and from other patches'."], "doubts": ["Some of these results are doubtful; see the notes after them."], "adsorption_energy_eV": {"r²SCAN+rVV10": -1.66, "rev-vdW-DF2": -1.46, "RPBE-D3": -1.46, "HSE06-D3": -1.55}, "agreement": "The 4 functionals agree on the sign. They span 0.20 eV, or 12% of r²SCAN+rVV10's value.", "log10_of_the_desorption_rate_per_s": {"about": "Only an estimate, which takes the binding energy for the barrier. Its prefactor of 1e16 per second is assumed, and could be off by two or three powers of ten. Each 0.1 eV of error in the energy is about another, and r²SCAN+rVV10 mostly binds too strongly, so the true rate is probably higher, and may lie outside the range. A reaction may come first.", "150 °C": {"r²SCAN+rVV10": -4, "range_over_the_functionals": [-4, -1]}, "300 °C": {"r²SCAN+rVV10": 1, "range_over_the_functionals": [1, 3]}}, "in_r²SCAN+rVV10": {"geometry": {"about": "A bond here is a distance within 0.4 Å of the sum of two covalent radii, or 0.3 Å with H.", "binding": "1 of its C is bonded to 1 Zn of the surface.", "bonds_to_the_surface": {"adsorbate C (which had bonds to 2 C, 1 H and 1 Co) to surface Zn (which had bonds to 3 O)": {"ang": [2.23], "bond_index_ICOBI": [0.14]}}, "height_of_its_lowest_C_over_the_outermost_O_ang": 0.57, "its_most_changed_bonds_free_and_adsorbed_ang": {"Co–C": [[2.054, 2.167], [2.123, 2.047], [2.123, 2.05], [2.109, 2.039]], "C–C": [[1.442, 1.406], [1.405, 1.438], [1.414, 1.438], [1.405, 1.429]]}, "largest_move_in_the_slab_but_for_H_ang": {"Zn": 0.29}, "shortest_distance_to_its_periodic_images_ang": 6.49}, "parts_of_the_energy_eV": {"straining_the_slab": 0.23, "straining_the_adsorbate": 0.11, "between_its_periodic_images_without_the_slab": 0.0, "joining_the_two_in_those_shapes": -2.0}, "rVV10's_term_within_the_whole_eV": -0.46, "bader_charges_e": {"net_on_the_adsorbate's_atoms": 0.24, "at_its_closest_bonds_before_and_after": {"adsorbate C (which had bonds to 2 C, 1 H and 1 Co)": [-0.13, -0.23], "surface Zn (which had bonds to 3 O)": [1.28, 1.25]}}, "dipole_of_the_free_adsorbate_debye": 0.04, "shift_of_the_vacuum_level_on_adsorption_eV": -1.59, "moments_muB": {"free_adsorbate": 1.0, "clean_slab": 0.0, "slab_with_the_adsorbate": 1.0, "of_which_on_the_adsorbate_by_hirshfeld": 0.85}, "other_relaxed_structures": [{"binding": "No atom of it is within bonding distance of the surface, and it has no ordinary hydrogen bond.", "energy_from_the_same_zero_eV": -1.37}], "structure": {"about": "In Å, from the slab's nearest atom, with z along the outward normal.", "cell_ang": [[10.829, 0.0, 0.0], [0.318, 10.751, 0.0], [0.0, 0.0, 32.0]], "adsorbate": ["Co -0.97 -3.93 2.43", "C -1.86 -4.42 4.20", "C -2.13 -3.05 3.92", "C -0.88 -2.39 3.77", "C 0.16 -3.33 4.09", "C -0.44 -4.57 4.35", "H -2.59 -5.20 4.32", "H -3.11 -2.62 3.74", "H -0.74 -1.36 3.48", "H 1.22 -3.12 4.06", "H 0.07 -5.50 4.57", "C -2.07 -3.80 0.57", "C -0.83 -3.05 0.59", "C 0.24 -3.97 0.78", "C -0.31 -5.26 1.01", "C -1.73 -5.15 0.97", "H -3.05 -3.37 0.67", "H -0.75 -1.98 0.42", "H 1.30 -3.72 0.78", "H 0.25 -6.16 1.24", "H -2.45 -5.94 1.11"], "nearest_atoms_of_the_slab": ["O 0.00 0.00 0.00", "Zn -2.28 -3.73 -1.65", "O -4.22 -6.73 -0.35", "O -1.97 -1.88 -2.02", "Zn -0.04 -6.49 -1.49", "O -1.21 -7.76 -0.85", "In 1.46 -0.74 -1.19", "O -4.16 -3.95 -2.11", "Ga -3.06 -7.79 -1.27", "Zn 1.05 -4.18 -2.35", "O 0.85 -2.34 -2.33", "O 1.70 -5.85 -1.67", "O -0.97 -4.99 -2.49", "Ga -0.59 1.20 -1.19", "Ga -4.59 -5.70 -1.82"]}}, "orbital_levels_from_the_vacuum_eV": {"about": "A thin slab's edges differ from a thick crystal's, and may be those of either face. An empty level within 1.2 eV of the vacuum is left out.", "r²SCAN+rVV10": {"clean_slab_over_the_whole_zone": {"highest_filled": -7.22, "lowest_empty": -5.28}, "free_adsorbate": {"highest_filled": -3.04, "lowest_empty": -2.17}, "with_the_adsorbate_on_the_mesh": {"highest_filled": -3.88, "lowest_empty": -3.72, "shares_of_those_on_the_adsorbate": [0.82, 0.01]}}, "HSE06": {"clean_slab_over_the_whole_zone": {"highest_filled": -8.01, "lowest_empty": -4.99}, "free_adsorbate": {"highest_filled": -3.93, "lowest_empty": -1.5}, "with_the_adsorbate_on_the_mesh": {"highest_filled": -4.74, "lowest_empty": -3.83, "shares_of_those_on_the_adsorbate": [0.92, 0.01]}}}, "notes_on_the_results": {"doubts": ["With the adsorbate the slab has little or no gap in r²SCAN+rVV10, so the energy may depend more than usual on the cell, the mesh and the functional."]}, "runs_below": "They are those on the slab with its adsorbate, and any that ran out of memory. The references' had like inputs, and are left out with their warnings. The first steps were stopped after six on purpose, which the DFT code can call a failure.", "run_times": ["relaxations with a learned potential, and not DFT (114 atoms): 31 s on one shared H100.", "search for poses with the learned potential PET-MAD-S 1.6.0 and D3, 2 runs (114 atoms): 1,250 to 1,449 s each on 16 vCPUs (AMD EPYC).", "r²SCAN+rVV10 first steps from several poses in the DFT code, 4 runs (114 atoms): 535 to 2,548 s each on 8 vCPUs (AMD EPYC, Intel Xeon).", "r²SCAN+rVV10 relaxation, 3 runs (114 atoms): 86 to 867 s each on 8 vCPUs (AMD EPYC, Intel Xeon).", "r²SCAN+rVV10 single point, 3 runs (114 atoms): 170 to 867 s each on 8 vCPUs (AMD EPYC, Intel Xeon).", "rev-vdW-DF2 and RPBE single points, 2 runs (114 atoms): 246 to 348 s each on 8 vCPUs (AMD EPYC, Intel Xeon).", "run in the DFT code that needed more memory, 2 runs: 1,043 to 1,317 s each on 8 vCPUs (AMD EPYC).", "HSE06 single point, 2 runs (114 atoms): 1,115 to 1,276 s each on 16 vCPUs (AMD EPYC, Intel Xeon).", "r²SCAN+rVV10 single point, 2 runs (114 atoms): 1,059 to 1,089 s each on 16 vCPUs (Intel Xeon).", "rev-vdW-DF2 single point (114 atoms): 320 s on 16 vCPUs (Intel Xeon).", "RPBE single point (114 atoms): 328 s on 16 vCPUs (AMD EPYC)."]}